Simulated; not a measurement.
{"formula": "Sr2CaBiO6", "space_group": "C2/m", "property": "plasma frequency and Fermi velocity", "method": {"name": "r²SCAN", "program": "The DFT code and BoltzTraP2 26.3.1", "known_error": "In our tests on 28 metals, its plasma frequencies missed the measured ones by 13% in the median and were mostly too high, most of all in the magnets Fe and FeSn, at 1.7 and 2.6 times the measured."}, "notes": ["BoltzTraP2 interpolated the bands from 968 irreducible k-points. The sums over the Fermi surface are at 300 K, without spin–orbit coupling. The plasma frequency is Drude's, unscreened. All electrons are taken to have one mean free path λ, which isn't calculated. Correlations that make electrons heavier are left out.", "These are the figures of the magnetic order that is given, and can change much with that order.", "The remaining notes are on the crystal's structure and ground state.", "r²SCAN can give a metal moments that are too large, or that the real one lacks, and can choose the wrong order."], "caution": "The crystal's structure or ground state is in some doubt; see the notes after the results.", "values": {"plasma_frequency_eV": 0.83, "rms_fermi_velocity_1e5_m_per_s": 0.87, "resistivity_times_mean_free_path_1e-16_ohm_m2": 69.0, "lowest_plasma_frequency_eV": 0.78, "highest_plasma_frequency_eV": 0.9, "resistivity_times_mean_free_path_along_best_axis_1e-16_ohm_m2": 56.2, "resistivity_times_mean_free_path_along_worst_axis_1e-16_ohm_m2": 79.9, "spin_polarisation_of_current_percent": -100}, "structure": {"cell": {"a": 10.346, "b": 6.003, "c": 5.975, "beta": 124.58}, "sites": [["Sr", "4i", 0.2474, 0, 0.7234], ["Ca", "2a", 0, 0, 0], ["Bi", "2d", 0, 0.5, 0.5], ["O", "4i", 0.265, 0, 0.1573], ["O", "8j", 0.0616, 0.2585, 0.3261]], "relaxed_in": "r²SCAN", "starting_structure": "a calculated one from the Alexandria database"}, "ground_state": {"method": "r²SCAN", "program": "dft", "energy_above_hull_meV_per_atom": 93, "magnetic_order": "ferromagnetic"}, "notes_on_the_results": {"notes": ["The plasma frequency is 0.90 eV at 4° from the normal to the ab plane, 0.80 along b and 0.78 at 4° from a, with a root mean square of 0.83.", "The resistivity times λ is 56.2 × 10⁻¹⁶ Ω m² at 5° from the normal to the ab plane, 76.0 along b and 79.9 at 5° from a, with a harmonic mean of 69.0.", "The mean plasma frequency is 0.02 eV for the majority spin and 0.83 eV for the minority spin, which add in squares. In these sums the two spins have 0.00 and 0.53 states per eV and atom. With one relaxation time, the current's spin polarisation is 100%, in favour of the minority spin.", "The remaining notes are on the crystal's structure and ground state.", "The crystal's carriers and moments are those of holes in its anions' p bands. A functional without exact exchange spreads such holes too far, and so can a hybrid on the same symmetric structure. A real crystal would probably trap them, on single anions or in bonds between two, and not be a magnetic metal."]}, "run_times": {"this_property": ["r²SCAN single point with band energies, 5 runs (10 atoms, 576 k-points, spin-polarised): from 30 s (bands at 366 k-points) to 62 s (bands at 320 k-points) on 16 vCPUs (Intel Xeon), summing to 3.9 min.", "BoltzTraP2, band interpolation and Boltzmann transport, 3 runs (10 atoms, 10 bands): from 5 s (150 irreducible k-points) to 8 s (968 irreducible k-points) on 4 vCPUs (AMD EPYC), summing to 19 s.", "Together these used 63 vCPU-minutes."]}}